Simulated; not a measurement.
{"formula": "Sr3Pd2Au2Ge4", "space_group": "Immm", "property": "plasma frequency and Fermi velocity", "method": {"name": "r²SCAN", "program": "The DFT code and BoltzTraP2 26.3.1", "known_error": "In our tests on 28 metals, its plasma frequencies missed the measured ones by 13% in the median and were mostly too high, most of all in the magnets Fe and FeSn, at 1.7 and 2.6 times the measured."}, "notes": ["BoltzTraP2 interpolated the bands from 1013 irreducible k-points. The sums over the Fermi surface are at 300 K, without spin–orbit coupling. The plasma frequency is Drude's, unscreened. All electrons are taken to have one mean free path λ, which isn't calculated. Correlations that make electrons heavier are left out."], "caution": "The crystal's structure or ground state is in some doubt; see the notes after the results.", "structure": {"cell": {"a": 4.439, "b": 4.503, "c": 25.097}, "sites": [["Sr", "2a", 0, 0, 0], ["Sr", "4j", 0.5, 0, 0.1462], ["Pd", "4j", 0.5, 0, 0.4047], ["Au", "4i", 0, 0, 0.2475], ["Ge", "4i", 0, 0, 0.4512], ["Ge", "4j", 0.5, 0, 0.3066]], "relaxed_in": "r²SCAN", "starting_structure": "a calculated one from the Open Quantum Materials Database"}, "values": {"plasma_frequency_eV": 4.0, "rms_fermi_velocity_1e5_m_per_s": 5.06, "resistivity_times_mean_free_path_1e-16_ohm_m2": 16.7, "lowest_plasma_frequency_eV": 3.69, "highest_plasma_frequency_eV": 4.43, "resistivity_times_mean_free_path_along_best_axis_1e-16_ohm_m2": 14.2, "resistivity_times_mean_free_path_along_worst_axis_1e-16_ohm_m2": 20.8}, "ground_state": {"method": "r²SCAN", "program": "dft", "energy_above_hull_meV_per_atom": 83, "magnetic_order": "none"}, "notes_on_the_results": {"notes": ["The plasma frequency is 4.43 eV along a, 3.84 along b and 3.69 along c, with a root mean square of 4.00. On their own k-mesh, these sums have 0.54 states per eV and atom at the Fermi level.", "The resistivity times λ is 14.2 × 10⁻¹⁶ Ω m² along a, 16.4 along b and 20.8 along c, with a harmonic mean of 16.7.", "The remaining notes are on the crystal's structure and ground state.", "The crystal lies 83 meV per atom above another structure of this formula, one from OQMD in space group Immm too but with its atoms arranged differently."]}, "run_times": {"this_property": ["r²SCAN single point with band energies, 7 runs (11 atoms, 200 k-points): from 23 s (bands at 67 k-points) to 49 s (bands at 1,013 k-points) on 16 vCPUs (Intel Xeon), summing to 3.5 min.", "BoltzTraP2, band interpolation and Boltzmann transport, 4 runs (11 atoms, 8 bands): from 4 s (67 irreducible k-points) to 9 s (1,013 irreducible k-points) on 4 vCPUs (AMD EPYC), summing to 26 s.", "Together these used 58 vCPU-minutes."]}}